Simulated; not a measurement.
{"formula": "C13H11BrO2S", "space_group": "P-1", "property": "refractive index and optical absorption", "method": {"name": "r²SCAN+rVV10 by independent particles, moved to HSE06's gap, without excitons, local fields, phonons or spin–orbit coupling", "program": "dft", "known_error": "In our tests on three crystals of molecules or rare-gas atoms the refractive index was 6 to 9% too high, partly because their relaxed cells are denser than the measured ones."}, "notes": ["Local fields, which are strong in a molecule or a molecular ion, would lower the index most along its bonds, and can halve the birefringence, though they hardly changed a carbonate's.", "The onsets rest on HSE06's gap, which is too narrow in such crystals, and leave out excitons, which lower a real edge and so take back much of that error, or reverse it. In our two tests, that gap lay 0.3 and 0.4 eV above the measured edge of absorption.", "Coordinates of k are in the reciprocal axes of the conventional cell.", "The remaining notes are on the crystal's structure and ground state.", "In a crystal of molecules, the gap in r²SCAN+rVV10 was typically 35 to 45% narrower than by G₀W₀ in our tests."], "structure": {"cell": {"a": 6.518, "b": 9.44, "c": 10.713, "alpha": 69.14, "beta": 76.58, "gamma": 73.04}, "sites": [["C", "2i", 0.0203, 0.3782, 0.394], ["C", "2i", 0.0368, 0.1333, 0.568], ["C", "2i", 0.143, 0.242, 0.4707], ["C", "2i", 0.1876, 0.8369, 0.4144], ["C", "2i", 0.2047, 0.5917, 0.5902], ["C", "2i", 0.2366, 0.7323, 0.8254], ["C", "2i", 0.2617, 0.8824, 0.0892], ["C", "2i", 0.3092, 0.701, 0.4934], ["C", "2i", 0.3101, 0.2818, 0.9458], ["C", "2i", 0.33, 0.8033, -0.0067], ["C", "2i", 0.3748, 0.2034, 0.8503], ["C", "2i", 0.4098, 0.8765, 0.1657], ["C", "2i", 0.4551, 0.2798, 0.024], ["H", "2i", 0.1322, 0.027, 0.6285], ["H", "2i", 0.0891, 0.7525, 0.7843], ["H", "2i", 0.0953, 0.9482, 0.1011], ["H", "2i", 0.1425, 0.3441, 0.961], ["H", "2i", 0.2964, 0.4855, 0.6534], ["H", "2i", 0.2962, 0.6073, 0.8728], ["H", "2i", 0.3181, 0.2164, 0.4557], ["H", "2i", 0.2624, 0.2013, 0.7909], ["H", "2i", 0.36, 0.7786, 0.7451], ["H", "2i", 0.3996, 0.3407, 0.0985], ["H", "2i", 0.4843, 0.6807, 0.479], ["O", "2i", 0.1762, 0.8138, 0.9226], ["O", "2i", 0.4838, 0.0238, 0.6617], ["S", "2i", 0.3188, 0.9803, 0.2879], ["Br", "2i", 0.1635, 0.5294, 0.2632]], "relaxed_in": "r²SCAN+rVV10", "starting_structure": "a measured one from the Crystallography Open Database"}, "values": {"refractive_index_at_long_wavelengths": 1.83, "electronic_permittivity": 3.36, "refractive_index_at_589_nm": 1.89, "refractive_index_at_589_nm_by_polarisation": {"at 19° from b": 1.81, "at 36° from c": 1.88, "at 19° from a": 1.96}, "birefringence_at_long_wavelengths": 0.135, "birefringence_at_589_nm": 0.15, "abbe_number": 21, "onset_of_direct_absorption_at_1_per_μm_eV": 4.08, "onset_above_band_gap_eV": 0.03, "onset_of_direct_absorption_at_10_per_μm_eV": 4.43, "direct_absorption_at_589_nm_per_μm": 0, "efficiency_of_an_ideal_solar_cell_0.5_μm_thick_by_direct_absorption_percent": 0.0}, "ground_state": {"method": "r²SCAN+rVV10", "program": "dft", "energy_above_hull_meV_per_atom": 250, "magnetic_order": "none"}, "notes_on_the_results": {"notes": ["Every transition is moved up by 0.80 eV, which makes the least direct gap 4.05 eV, as in HSE06. That is also its band gap, to within 0.02 eV.", "The transition across r²SCAN+rVV10's least direct gap, at the zone-boundary point k = (0, 0.5, 0), is weak: its Kane energy 2|p|²/m is 0.09 eV, as a mean over polarisations. The first transition at that point whose mean Kane energy is 1 eV or more lies 0.89 eV higher.", "Some polarisation reaches 1 per μm at 4.05 eV, and at 4.35 eV all of them do, a spread of 0.30 eV. The first polarisation lies at 57° from b and the last at 39° from a, 65° apart. In between, the strongest absorption falls back to 2.0 per μm, at 4.21 eV.", "Up to 11 eV, the mean ε₂, smoothed by 0.1 eV, has peaks of 5.6 at 5.7 eV and 2.9 at 9.3 eV.", "The remaining notes are on the crystal's structure and ground state.", "Its volume ends 6% smaller than in the measured structure from which it began. The calculation leaves out thermal and zero-point expansion."]}, "run_times": {"this_property": ["HSE06 single point with band energies (56 atoms, 12 k-points, bands at 7 k-points): 43 s on 16 vCPUs (Intel Xeon).", "r²SCAN+rVV10 single point with independent-particle optics (56 atoms, 36 k-points, 18-point k-mesh for the optics, 227 bands, k·p interpolation between the k-points): 52 s on 16 vCPUs (Intel Xeon).", "r²SCAN+rVV10 single point with independent-particle optics (56 atoms, 36 k-points, 1 k-point for the optics, 80 empty bands): 40 s on 16 vCPUs (Intel Xeon).", "Together these used 36 vCPU-minutes."]}}